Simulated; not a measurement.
{"material": "amorphous SiO₂/largely crystalline HfO₂ with an oxide layer of 50% Be and 50% V", "family": "dipole layers between amorphous silica and largely crystalline hafnia", "design": {"dopant": "V", "codopant": "Be", "share": 50}, "added_cations_1e14_per_cm2": {"Be": 3.63, "V": 3.63}, "method": "Learned potentials made this structure. NEP89 quenched the two films, and PET-MAD relaxed them, and then, with every mass set to 25 u, melted the middle of the stack at 5000 K, held it at 3200 K for 4.5 ps, cooled it to 1400 K in 9 ps and then to 100 K, and relaxed it. r²SCAN at 500 eV (PAW, Γ point, dipole correction) then relaxed it for up to 12 steps, towards 0.12 eV/Å. Atoms tagged 0 stayed where the potentials put them, and those tagged 2 moved as one body. The undoped stacks' and crystalline oxides' values were calculated beforehand in the DFT code, with the same PAW files. A threshold shift is the vacuum step of a blank, which is the same stack with a layer of HfO₂, less this stack's.", "check_against_measurements": "This method missed its check: for six elements, differences between mean shifts were 0.32 V off, where 0.25 was allowed and predicting no change gives 0.44. That supports a large change's direction, and not its size. The other quantities are unchecked. No measured shift was compared for Be. No measured shift was compared for V.", "limits": "There is no silicon channel, gate metal or fixed charge, and the layer was put at the interface by hand. The potentials have no explicit long-range electrostatics. PET-MAD's energies favour large dipoles more than r²SCAN's do, so it probably exaggerates differences between layers. The slab's free faces can set its gap. The melt's height is fixed by an assumed volume for each oxide, which the added thickness mostly repeats.", "note": "This is one small glass. Its step scatters from glass to glass by 0.6 to 1.2 V, depending on the layer, so only the mean of many is a prediction. A state's shares are as the DFT code divides it among the atoms, and another division would give other shares.", "zero_of_the_shifts": "The blank only adds HfO₂ to HfO₂, which should shift nothing, yet its vacuum step lies 0.26 ± 0.05 V from that of the stack with no layer, for an unknown cause. So the zero of these shifts is unsure by about that much, and those from the blank were mostly more negative than the measured ones.", "threshold_shift_of_all_cells_V": {"mean": 0.004, "standard_error": 0.084, "cells": 123, "mean_from_the_stack_with_no_layer": 0.261}, "r2SCAN": {"vacuum_step_hafnia_less_silica_eV": -1.028, "slab_gap_eV": 1.062, "highest_filled_state_shares": {"O": 0.96, "Si": 0.0, "Hf": 0.04, "V": 0.0, "Be": 0.0}, "lowest_empty_state_shares": {"O": 0.25, "Si": 0.0, "Hf": 0.01, "V": 0.73, "Be": 0.0}, "threshold_shift_V": -0.367, "largest_force_left_eV_per_angstrom": 0.11, "dopants": {"Be": {"effective_coordination_number": 3.16, "oxygen_bond_angstrom": 1.573, "share_of_its_oxygens_on_Si": 0.4, "share_of_its_oxygens_on_Hf": 0.7}, "V": {"effective_coordination_number": 3.84, "oxygen_bond_angstrom": 1.747, "share_of_its_oxygens_on_Si": 0.07, "share_of_its_oxygens_on_Hf": 0.67}}, "Si_O_Si_bridges": 45, "oxygens_on_one_Si": 6, "O_O_bonds": 0}, "structure_from_the_learned_potentials": {"cell_angstrom": [10.5, 10.5, 29.0], "elements": "O O Si O Si O O O O O Si Si O O O O O O O Si O O Si O O O O O Si O O O O Si O Si O Si O O Si O O O Si O O O Si O Si Si Si Si Si O O O O O O O O O Si Si Si Si O Si O Si O O O Hf O O O O O O O Hf Hf O O O O O Hf Hf O O O O O O Hf Hf O O Hf O Hf O O Hf Hf O Hf Hf O O Hf O Hf O O Hf O O O O O O Hf O Hf O O Hf O O O Hf O Hf Hf O O Hf Hf O O O O O O O V O V Be Be V O O V Be Be O O O O O", "tags": "1110110010000111110001001100101010111010100110110100000000110000011111112122121211122221112122111121111112211221122212222121222211221112112221121111111111111111111111", "positions_angstrom": [[1.412, 3.416, 11.766], [10.205, 4.744, 9.595], [2.437, 0.251, 9.489], [2.556, 7.418, 8.781], [0.836, 1.968, 11.158], [4.751, 10.467, 12.351], [2.048, 0.667, 7.954], [3.734, 3.728, 6.02], [1.428, 9.57, 9.926], [0.396, 8.59, 7.736], [4.088, 7.032, 8.43], [5.14, 9.681, 6.901], [4.251, 5.845, 7.343], [7.817, 0.492, 19.925], [6.456, 1.952, 15.28], [7.972, 4.111, 12.289], [0.091, 7.39, 9.885], [0.742, 5.831, 11.764], [7.866, 5.01, 7.631], [4.957, 4.532, 6.705], [5.914, 10.472, 8.103], [8.327, 10.466, 9.251], [1.022, 4.642, 8.594], [4.654, 8.32, 7.641], [7.619, 1.766, 10.936], [6.256, 9.17, 10.339], [7.579, 8.41, 7.932], [7.849, 2.363, 8.371], [3.954, 0.137, 13.765], [9.134, 9.117, 5.859], [0.48, 0.968, 12.304], [1.551, 3.405, 7.682], [6.997, 4.399, 9.955], [1.189, 8.236, 9.084], [6.109, 8.792, 16.938], [10.109, 6.058, 10.605], [4.312, 8.026, 11.694], [7.139, 3.821, 8.451], [3.409, 5.477, 11.856], [9.204, 5.132, 5.488], [1.984, 4.868, 11.304], [6.347, 9.361, 5.826], [3.873, 10.435, 6.228], [2.213, 4.891, 9.675], [4.808, 9.465, 11.063], [7.524, 7.031, 5.745], [6.046, 5.931, 11.929], [2.183, 1.575, 10.329], [2.306, 0.413, 6.37], [3.889, 10.122, 9.885], [7.704, 5.474, 6.083], [7.001, 9.549, 8.926], [0.225, 5.644, 5.876], [2.143, 3.384, 6.14], [7.676, 8.526, 6.306], [5.615, 3.677, 7.921], [6.231, 4.824, 5.676], [2.024, 1.841, 5.637], [4.846, 6.497, 9.732], [10.074, 1.976, 10.045], [0.423, 7.21, 5.42], [0.58, 5.734, 7.47], [1.295, 9.807, 5.704], [1.266, 4.502, 5.311], [0.193, 8.676, 6.144], [4.616, 6.468, 11.336], [7.367, 5.221, 11.279], [8.554, 1.523, 9.633], [8.578, 6.271, 11.067], [7.57, 2.531, 12.328], [6.003, 2.543, 12.787], [5.387, 2.648, 14.26], [9.21, 6.879, 21.854], [0.111, 7.65, 15.588], [7.46, 9.632, 23.628], [5.713, 8.343, 23.248], [3.583, 0.56, 19.751], [2.215, 4.359, 21.664], [5.695, 6.527, 18.265], [3.964, 1.949, 23.686], [0.399, 5.586, 20.039], [1.965, 9.665, 17.058], [1.213, 2.041, 14.648], [9.217, 3.1, 23.252], [0.462, 0.515, 22.154], [5.718, 4.351, 21.668], [0.466, 1.949, 23.681], [2.344, 5.718, 17.732], [0.568, 0.248, 19.994], [7.41, 5.48, 20.029], [9.211, 8.344, 23.246], [1.383, 7.517, 17.279], [3.958, 9.633, 23.622], [7.462, 7.191, 23.674], [5.707, 2.586, 19.248], [9.824, 10.163, 17.495], [7.934, 5.854, 17.45], [8.448, 7.991, 19.119], [7.462, 5.76, 22.148], [9.446, 9.685, 19.335], [7.737, 10.043, 15.238], [0.675, 8.265, 19.057], [3.948, 9.11, 16.801], [10.204, 4.342, 14.9], [2.223, 9.576, 19.622], [3.959, 7.193, 23.674], [3.962, 4.388, 23.62], [3.827, 1.96, 18.293], [0.659, 0.785, 16.461], [0.458, 9.634, 23.619], [3.961, 5.762, 22.148], [3.698, 5.302, 16.249], [7.339, 0.976, 17.364], [7.466, 1.947, 23.689], [3.963, 0.515, 22.16], [0.464, 4.39, 23.616], [2.143, 4.756, 19.522], [5.716, 9.602, 21.669], [2.213, 6.882, 21.85], [5.717, 3.097, 23.255], [2.215, 1.629, 21.866], [3.155, 7.346, 16.029], [5.712, 6.875, 21.858], [3.961, 5.459, 20.059], [2.21, 9.605, 21.664], [9.215, 4.354, 21.664], [2.215, 3.101, 23.25], [5.715, 1.626, 21.873], [9.305, 5.987, 15.865], [9.757, 2.19, 16.569], [9.213, 1.63, 21.868], [7.464, 0.512, 22.161], [2.273, 2.923, 19.102], [10.484, 10.3, 14.807], [2.478, 4.064, 15.266], [2.211, 8.345, 23.244], [10.359, 6.062, 17.534], [5.664, 4.716, 19.407], [0.461, 5.764, 22.142], [7.467, 4.388, 23.622], [9.206, 9.605, 21.668], [9.105, 6.196, 19.209], [8.708, 2.89, 15.136], [0.463, 7.194, 23.67], [3.402, 8.326, 18.567], [7.73, 4.655, 15.166], [8.29, 3.036, 18.854], [4.864, 9.946, 14.943], [4.512, 4.079, 17.664], [3.975, 1.811, 14.262], [6.437, 0.17, 16.074], [5.1, 4.166, 14.729], [7.276, 1.801, 18.895], [1.049, 3.615, 14.796], [2.665, 2.373, 15.267], [9.345, 8.914, 14.902], [9.204, 8.49, 13.408], [8.548, 1.927, 13.45], [6.62, 7.1, 16.983], [6.298, 5.073, 15.034], [1.068, 0.638, 13.657], [2.553, 1.751, 16.719], [8.087, 7.595, 15.682], [5.642, 6.287, 15.736], [4.827, 0.451, 17.251], [2.426, 10.301, 13.818]]}, "structure_after_r2SCAN": {"cell_angstrom": [10.5, 10.5, 29.0], "elements": "O O Si O Si O O O O O Si Si O O O O O O O Si O O Si O O O O O Si O O O O Si O Si O Si O O Si O O O Si O O O Si O Si Si Si Si Si O O O O O O O O O Si Si Si Si O Si O Si O O O Hf O O O O O O O Hf Hf O O O O O Hf Hf O O O O O O Hf Hf O O Hf O Hf O O Hf Hf O Hf Hf O O Hf O Hf O O Hf O O O O O O Hf O Hf O O Hf O O O Hf O Hf Hf O O Hf Hf O O O O O O O V O V Be Be V O O V Be Be O O O O O", "tags": "1110110010000111110001001100101010111010100110110100000000110000011111112122121211122221112122111121111112211221122212222121222211221112112221121111111111111111111111", "positions_angstrom": [[1.407, 3.401, 11.801], [10.21, 4.724, 9.598], [2.421, 0.256, 9.497], [2.556, 7.418, 8.781], [0.818, 1.95, 11.218], [4.795, 10.368, 12.409], [2.048, 0.667, 7.954], [3.734, 3.728, 6.02], [1.42, 9.567, 9.93], [0.396, 8.59, 7.736], [4.088, 7.032, 8.43], [5.14, 9.681, 6.901], [4.251, 5.845, 7.343], [8.031, 0.157, 20.192], [6.526, 1.503, 15.366], [7.867, 4.03, 12.356], [0.093, 7.37, 9.88], [0.759, 5.818, 11.759], [7.866, 5.01, 7.631], [4.957, 4.532, 6.705], [5.914, 10.472, 8.103], [8.313, 10.467, 9.28], [1.022, 4.642, 8.594], [4.654, 8.32, 7.641], [7.471, 1.777, 10.906], [6.239, 9.146, 10.323], [7.579, 8.41, 7.932], [7.849, 2.363, 8.371], [4.002, -0.102, 13.836], [9.134, 9.117, 5.859], [0.564, 0.953, 12.402], [1.551, 3.405, 7.682], [7.026, 4.387, 9.96], [1.189, 8.236, 9.084], [6.149, 8.456, 17.038], [10.119, 6.038, 10.611], [4.287, 7.991, 11.672], [7.139, 3.821, 8.451], [3.422, 5.436, 11.845], [9.204, 5.132, 5.488], [1.988, 4.843, 11.309], [6.347, 9.361, 5.826], [3.873, 10.435, 6.228], [2.209, 4.873, 9.681], [4.802, 9.434, 11.068], [7.524, 7.031, 5.745], [6.043, 5.911, 11.918], [2.122, 1.579, 10.321], [2.306, 0.413, 6.37], [3.874, 10.147, 9.933], [7.704, 5.474, 6.083], [7.001, 9.549, 8.926], [0.225, 5.644, 5.876], [2.143, 3.384, 6.14], [7.676, 8.526, 6.306], [5.615, 3.677, 7.921], [6.231, 4.824, 5.676], [2.024, 1.841, 5.637], [4.847, 6.479, 9.723], [9.995, 1.958, 10.182], [0.423, 7.21, 5.42], [0.58, 5.734, 7.47], [1.295, 9.807, 5.704], [1.266, 4.502, 5.311], [0.193, 8.676, 6.144], [4.618, 6.436, 11.325], [7.365, 5.17, 11.314], [8.496, 1.527, 9.668], [8.603, 6.193, 11.134], [7.49, 2.438, 12.355], [5.972, 2.383, 12.939], [5.456, 2.323, 14.448], [9.468, 6.496, 22.148], [0.21, 7.319, 15.786], [7.718, 9.248, 23.921], [5.97, 7.959, 23.542], [3.786, 0.206, 19.926], [2.472, 3.976, 21.958], [5.897, 6.223, 18.591], [4.222, 1.566, 23.98], [0.638, 5.261, 20.307], [2.003, 9.234, 16.85], [1.299, 1.789, 14.802], [9.474, 2.717, 23.546], [0.719, 0.132, 22.447], [5.976, 3.967, 21.961], [0.724, 1.566, 23.975], [2.553, 5.396, 18.032], [0.829, -0.123, 20.32], [7.652, 5.096, 20.298], [9.468, 7.96, 23.54], [1.568, 7.193, 17.485], [4.215, 9.25, 23.916], [7.719, 6.808, 23.968], [5.938, 2.189, 19.489], [10.01, 9.982, 17.862], [8.095, 5.551, 17.715], [8.698, 7.644, 19.408], [7.72, 5.376, 22.442], [9.684, 9.343, 19.656], [7.82, 9.676, 15.414], [0.889, 7.998, 19.243], [3.983, 8.818, 16.759], [10.409, 4.13, 15.014], [2.452, 9.225, 19.936], [4.217, 6.81, 23.968], [4.22, 4.005, 23.914], [3.982, 1.628, 18.477], [0.714, 0.425, 16.601], [0.715, 9.251, 23.912], [4.218, 5.379, 22.442], [3.86, 4.949, 16.53], [7.399, 0.525, 17.571], [7.724, 1.564, 23.983], [4.22, 0.132, 22.454], [0.721, 4.006, 23.909], [2.376, 4.41, 19.808], [5.974, 9.218, 21.963], [2.47, 6.498, 22.144], [5.974, 2.714, 23.548], [2.472, 1.246, 22.16], [3.311, 6.92, 16.18], [5.969, 6.492, 22.151], [4.209, 5.087, 20.348], [2.467, 9.222, 21.958], [9.472, 3.971, 21.958], [2.473, 2.718, 23.544], [5.973, 1.243, 22.166], [9.448, 5.679, 16.122], [9.734, 1.787, 16.564], [9.47, 1.246, 22.162], [7.721, 0.129, 22.455], [2.48, 2.584, 19.352], [10.479, 9.966, 14.951], [2.626, 3.72, 15.545], [2.469, 7.962, 23.537], [10.548, 5.733, 17.763], [5.901, 4.339, 19.698], [0.719, 5.381, 22.436], [7.724, 4.004, 23.916], [9.464, 9.221, 21.961], [9.326, 5.837, 19.462], [8.989, 2.652, 15.058], [0.72, 6.81, 23.964], [3.442, 8.097, 18.583], [7.891, 4.273, 15.441], [8.499, 2.625, 19.01], [4.897, 9.61, 14.965], [4.71, 3.705, 17.95], [4.025, 1.52, 14.464], [6.541, -0.163, 16.238], [5.24, 3.798, 15.056], [7.48, 1.405, 19.111], [1.236, 3.376, 14.963], [2.742, 2.051, 15.511], [9.438, 8.524, 15.045], [9.284, 8.059, 13.562], [8.521, 1.758, 13.375], [6.758, 6.789, 17.27], [6.453, 4.669, 15.382], [1.193, 0.51, 13.699], [2.59, 1.399, 16.953], [8.203, 7.257, 15.926], [5.82, 5.889, 16.077], [4.877, 0.135, 17.308], [2.465, 10.087, 13.825]]}, "run_times": ["melt and quench of 2 cells with the learned potential PET-MAD, 64 runs (166 atoms): 1,975 to 5,824 s each on 4 vCPUs (AMD EPYC, Intel Xeon).", "r²SCAN relaxation, 127 runs (166 atoms): 112 to 1,187 s each on 16 vCPUs (AMD EPYC, Intel Xeon).", "HSE06 single point, 4 runs (166 atoms): 580 to 856 s each on 16 vCPUs (AMD EPYC, Intel Xeon)."]}